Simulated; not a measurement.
{"formula": "BaRhSi2", "space_group": "Cmcm", "property": "relaxed structure and formation energy", "method": {"name": "r²SCAN", "program": "dft", "known_error": "On alloys and other crystals with few anions or none in our tests, it missed measured formation enthalpies by 0.05 eV per atom and volumes by 1.5% on average. Its competing phases and elements may have used any of our builds. Put on one zero, their energies agreed within 0.13 meV per atom in nine of ten, but about one magnetic run in fifty ended in another state."}, "notes": ["The hull is built from a list of measured and predicted phases of these elements, in the same method. Most of those were relaxed by a learned potential and then loosely by DFT, which in a few left the potential's cell as it was.", "In our tests the cohesive energies of 22 transition metals missed by 0.4 eV per atom on average, and a compound carries its elements' errors in proportion.", "The states at the Fermi level are averaged over about 0.1 eV.", "The formation energy is relative to bcc Ba, fcc Rh and diamond Si.", "Our list of phases has no other structure of this formula, so none was compared."], "caution": "Some of these results are doubtful; see the notes after them.", "values": {"formation_energy_eV_per_atom": -0.716, "energy_above_hull_meV_per_atom": 54, "cohesive_energy_eV_per_atom": 4.92, "band_gap_eV": 0.0, "states_at_fermi_level_per_eV_per_atom": 0.36, "unenhanced_sommerfeld_coefficient_mJ_per_K2_per_mol_of_atoms": 0.84, "density_g_per_cm3": 5.68, "volume_Å3_per_atom": 21.66, "magnetic_order": "none", "dimensions_of_bonding": 3, "is_polar": false, "nearest_neighbours_Å": {"Rh–Si": 2.44, "Ba–Si": 3.36}, "neighbours": {"Ba": "10 Si (4 at 3.36, 2 at 3.55 and 4 at 3.84 Å), 3 Rh (1 at 3.37 and 2 at 3.54 Å) and 4 Ba (2 at 3.67 and 2 at 4.03 Å) [2 more Rh at 4.00 Å]", "Rh": "6 Si at 2.44 Å and 3 Ba (1 at 3.37 and 2 at 3.54 Å)", "Si": "3 Rh at 2.44 Å, 3 Si (1 at 2.64 and 2 at 2.70 Å) and 5 Ba (2 at 3.36, 1 at 3.55 and 2 at 3.84 Å)"}, "lowest_mixture_of_other_formulas": [{"formula": "BaRh2Si2", "space_group": "P2_1/c", "share_of_atoms": 0.625, "formation_energy_eV_per_atom": -0.959, "structure_is_from": "the Materials Project"}, {"formula": "BaSi2", "space_group": "Pnma", "share_of_atoms": 0.375, "formation_energy_eV_per_atom": -0.456, "structure_is_from": "the Materials Project"}], "energy_above_that_mixture_meV_per_atom": 54}, "structure": {"cell": {"a": 4.029, "b": 12.56, "c": 6.846}, "sites": [["Ba", "4c", 0, 0.0522, 0.25], ["Rh", "4c", 0, 0.7836, 0.25], ["Si", "8f", 0, 0.3146, 0.0569]], "relaxed_in": "r²SCAN", "before_relaxation": {"source": "a guess, made by putting other elements into a known structure and scaling its cell", "space_group": "Cmcm", "cell": {"a": 4.118, "b": 11.013, "c": 7.426}, "sites": [["Ba", "4c", 0, 0.0582, 0.25], ["Rh", "4c", 0, 0.7828, 0.25], ["Si", "8f", 0, 0.3421, 0.052]]}}, "notes_on_the_results": {"notes": ["DFT reaches this structure both by itself and after a learned potential has taken the relaxation's first steps. No distortion of lower symmetry was looked for, except any that an order of spins or orbitals brings, so the crystal may be unstable against one.", "The crystal's relaxation moved far from the starting structure.", "No lower state came from starting with parallel or opposed spins."]}, "run_times": {"relaxation_and_ground_state": ["The learned potential PET-MAD, first guess at the structure, which DFT may not use (8 atoms): 16 s on 4 vCPUs (AMD EPYC).", "r²SCAN single point, 7 runs (8 atoms): from 8 s (48 k-points, spin-polarised) to 21 s (192 k-points, spin-polarised, light settings) on 4 vCPUs (AMD EPYC), summing to 93 s.", "r²SCAN single point, 4 runs (16 atoms, 96 k-points, spin-polarised, light settings): 8 to 10 s each on 16 vCPUs (AMD EPYC), summing to 36 s.", "r²SCAN relaxation, 2 runs (8 atoms, 5 steps): 8 s (216 k-points) and 12 s (480 k-points) on 16 vCPUs (AMD EPYC).", "r²SCAN relaxation, 2 runs (8 atoms, 96 k-points): 10 s (2 steps) and 21 s (7 steps) on 4 vCPUs (AMD EPYC).", "r²SCAN single point with band energies (8 atoms, 240 k-points, bands at 220 k-points): 9 s on 16 vCPUs (AMD EPYC).", "Together these used 27 vCPU-minutes."]}}